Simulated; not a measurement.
{"formula": "LuGaO3", "space_group": "Pnma", "property": "lattice thermal conductivity", "of": {"temperature_K": 300}, "method": {"name": "the phonons' Boltzmann equation with three-phonon, four-phonon and isotope scattering, and wave-like tunnelling between branches, on forces from r²SCAN", "program": "The DFT code, phono3py 4.13 and FourPhonon 1.3, with our own scripts for the force constants", "known_error": "In our test of r²SCAN near 300 K on 44 crystals that are bonded in three dimensions, it lay typically 13% above single crystals' measured values and 50% above polycrystals', and one in ten was off by a factor of 2."}, "notes": ["The crystal is taken as perfectly ordered, and any mixing of its elements on one kind of site, as in a solid solution, would usually lower the conductivity, and greatly if their masses differ widely.", "The conductivity is a mean over directions, for the perfect lattice as it is at 0 K, whether or not that survives to this temperature.", "The force constants were fitted to the forces in 70 randomly displaced supercells, with Born charges found by perturbation theory with r²SCAN.", "The strongest bonds set the cubic forces' share, which says little of a loosely held atom.", "The carriers' medians are weighted by the heat that each mode carries, and that of the free path needn't be the product of the other two. These medians follow whichever modes still carry the heat, so more scattering can raise them.", "Branches are counted from the lowest at each wavevector.", "The phonons' mesh has 315 wavevectors, and a listed mode's share of the heat is that of all its equivalent wavevectors together. The modes nearest Γ also stand for the longer waves that the mesh misses, so their shares, and those of the lowest frequencies, depend on the mesh.", "Tunnelling between branches is in the conductivity, and is left out of the shares of the heat and of the medians.", "An element's sites are numbered in the order in which the structure lists them.", "Wavevectors q are in the reciprocal axes of the conventional cell.", "The remaining notes are on the crystal's structure and ground state.", "Another structure of this formula, one from the Materials Project in space group P6_3cm, lies 22 meV per atom below the crystal.", "The gap in r²SCAN is typically 20 to 30% too narrow, by our tests."], "values": {"conductivity_W_per_m_K": 6.3, "conductivity_by_axis_W_per_m_K": {"a": 6.1, "b": 6.0, "c": 6.7}, "isotopically_pure_conductivity_W_per_m_K": 6.3, "conductivity_in_100_nm_grains_W_per_m_K": 4.1, "conductivity_by_axis_within_one_100_nm_grain_W_per_m_K": {"a": 4.0, "b": 4.2, "c": 4.2}, "frequency_below_which_heat_is_carried_in_100_nm_grains_cm-1": {"50%": 79, "90%": 311}, "percent_of_heat_by_the_lowest_three_branches_in_100_nm_grains": 53, "lattice_thermal_diffusivity_mm2_per_s": 2.1, "isochoric_heat_capacity_MJ_per_m3_K": 3.04, "heat_carriers": {"median_free_path_nm": 47, "median_speed_km_per_s": 2.8, "median_lifetime_ps": 16, "percent_of_heat_capacity_that_carries_half_the_heat": 0.49}, "frequency_below_which_heat_is_carried_cm-1": {"50%": 61, "90%": 235}, "percent_of_heat_by_frequency_cm-1": {"0 to 50": 36, "50 to 100": 37, "100 to 150": 7, "150 to 200": 5, "200 to 250": 6, "250 to 300": 2, "300 to 350": 1, "350 to 400": 1, "over 400": 4}, "percent_of_heat_by_branch": {"1": 20, "2": 22, "3": 28, "4": 3, "5": 1, "6": 1, "7 to 60": 26}, "modes_that_carry_the_most_heat": [{"branch": 3, "at": "q = (0, 0, 1/9)", "equivalent_wavevectors": 2, "frequency_cm-1": 43, "speed_km_per_s": 5.8, "lifetime_ps": 69, "percent_of_heat": 7.5}, {"branch": 3, "at": "q = (1/7, 0, 0)", "equivalent_wavevectors": 2, "frequency_cm-1": 53, "speed_km_per_s": 5.8, "lifetime_ps": 37, "percent_of_heat": 5.1}, {"branch": 3, "at": "q = (0, 1/5, 1/9)", "equivalent_wavevectors": 4, "frequency_cm-1": 64, "speed_km_per_s": 5.0, "lifetime_ps": 21, "percent_of_heat": 3.6}, {"branch": 3, "at": "q = (1/7, 1/5, 0)", "equivalent_wavevectors": 4, "frequency_cm-1": 75, "speed_km_per_s": 5.3, "lifetime_ps": 17, "percent_of_heat": 3.4}, {"branch": 1, "at": "q = (1/7, 0, 1/9)", "equivalent_wavevectors": 4, "frequency_cm-1": 36, "speed_km_per_s": 3.0, "lifetime_ps": 51, "percent_of_heat": 3.1}, {"branch": 3, "at": "q = (0, 1/5, 0)", "equivalent_wavevectors": 2, "frequency_cm-1": 48, "speed_km_per_s": 5.0, "lifetime_ps": 26, "percent_of_heat": 2.8}, {"branch": 2, "at": "q = (1/7, 1/5, 1/9)", "equivalent_wavevectors": 8, "frequency_cm-1": 46, "speed_km_per_s": 2.9, "lifetime_ps": 26, "percent_of_heat": 2.8}, {"branch": 3, "at": "q = (1/7, 0, 1/9)", "equivalent_wavevectors": 4, "frequency_cm-1": 66, "speed_km_per_s": 5.4, "lifetime_ps": 14, "percent_of_heat": 2.7}], "heat_capacity_weighted_anharmonic_linewidth_percent_of_frequency": 2.3, "cubic_forces_at_classical_thermal_displacements_percent_of_harmonic": 14, "four_phonon_percent_of_heat_carrying_phonons_scattering": 9, "tunnelling_percent_of_conductivity": 8}, "structure": {"cell": {"a": 5.498, "b": 7.494, "c": 5.176}, "sites": [["Lu", "4c", 0.0712, 0.25, 0.4793], ["Ga", "4a", 0, 0, 0], ["O", "4c", 0.4581, 0.25, 0.6173], ["O", "8d", 0.1938, 0.5594, 0.6911]], "relaxed_in": "r²SCAN", "starting_structure": "a calculated one from the Open Quantum Materials Database"}, "ground_state": {"method": "r²SCAN", "program": "dft", "energy_above_hull_meV_per_atom": 35, "magnetic_order": "none"}, "notes_on_the_results": {"notes": ["The conductivity would be 10% higher without four-phonon scattering, and unchanged in the relaxation-time approximation.", "Our own correction for the longest sound waves, which phono3py's mesh samples poorly, gives 17% of the conductivity.", "The grains' walls are taken to scatter every phonon. The conductivity in grains includes 0.51 W/(m K) of tunnelling, which was calculated again with the walls' scattering added to the modes' widths. The values by axis within one grain include tunnelling.", "Tunnelling isn't calculated again for the mean values without four-phonon scattering and with one isotope of each element, but is held at 0.51 W/(m K).", "By the fitted force constants, the lowest optical mode at Γ is 79 cm⁻¹, moving the atoms mostly along b, with 80% of its kinetic energy on Lu and 11% on O (11% on O2); and the lowest mode of the waves that double the cell, at q = (0, 1/2, 0), is 67 cm⁻¹, moving the atoms mostly along c, with 69% of its kinetic energy on Lu, 18% on Ga and 13% on O. A mode can be low because its atoms are heavy, so these shares needn't show which atom is held most loosely.", "A separate calculation of its harmonic spectrum, by frozen waves, found no imaginary mode at its own wavevectors."]}, "run_times": {"this_property": ["Drawing of randomly displaced supercells: 2 s on 4 vCPUs (AMD EPYC).", "r²SCAN single point, 70 runs: from 8 s (60 atoms, 2×2×2 k-mesh) to 23 s (100 atoms, 2×2×2 k-mesh) on 16 vCPUs (AMD EPYC), summing to 17 min.", "r²SCAN single point, 4 runs (60 atoms, 6 k-points): 20 to 23 s each on 4 vCPUs (AMD EPYC), summing to 87 s.", "r²SCAN DFPT permittivity and Born charges with their ground state (20 atoms, 54 k-points, further k-points of its own for the field's response): 21 s on 16 vCPUs (AMD EPYC).", "phono3py and FourPhonon, phonon Boltzmann transport with three-phonon scattering and randomly sampled four-phonon processes, after a fit of force constants to given forces (20 atoms, 315 three-phonon q-points): 4.2 min on 16 vCPUs (AMD EPYC).", "Together these used 5.8 vCPU-hours."]}}